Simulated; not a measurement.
{"formula": "Au4Zn3", "space_group": "R-3m", "property": "Bader charges", "method": {"name": "r²SCAN, with Bader's analysis of the density", "program": "our DFT code", "known_error": "In our tests on over 100 crystals, our DFT code's and VASP's mean charges of an element differed by 0.01 e in the median, and by about 0.3 e at most, in perchlorates, where our DFT code's match a calculation with all the electrons."}, "notes": ["Sites are numbered by element in the order of the structure's list, and are given only where an element's atoms differ by 0.05 e or more.", "A Bader charge is not an oxidation state: in a salt it's usually smaller, and in an alloy it also counts how the atoms share the space.", "Our own script averages the atoms' charges, and gives any maximum of the density on a bond between two like atoms of a non-metal or metalloid to those atoms.", "Electrons between the atoms, as in an electride, count as an atom's unless the density has a maximum there.", "The values leave out spin–orbit coupling."], "caution": "The crystal's structure or ground state is in some doubt; see the notes after the results.", "structure": {"cell": {"a": 4.385, "c": 21.224}, "sites": [["Au", "6c", 0, 0, 0.1266], ["Au", "6c", 0, 0, 0.3801], ["Zn", "3a", 0, 0, 0], ["Zn", "6c", 0, 0, 0.2488]], "relaxed_in": "r²SCAN", "starting_structure": "a calculated one from the Alexandria database"}, "values": {"mean_charges_e": {"Au": -0.47, "Zn": 0.63}, "charges_of_unlike_sites_e": {"Au1": -0.39, "Au2": -0.55}, "mean_basin_volumes_Å3": {"Au": 21.1, "Zn": 11.1}}, "ground_state": {"method": "r²SCAN", "program": "our DFT code", "energy_above_hull_meV_per_atom": 42, "magnetic_order": "none"}, "notes_on_the_results": {"notes": ["The remaining notes are on the crystal's structure and ground state.", "Another structure of this formula, one from Alexandria in space group R-3, lies 27 meV per atom below the crystal."]}, "run_times": {"this_property": ["Our DFT code, r²SCAN single point with Bader charges (7 atoms, 864 k-points): 29 s on 4 vCPUs (Intel Xeon)."]}}